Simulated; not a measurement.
{"formula": "WMo3Se2S6", "space_group": "P3m1", "property": "spontaneous polarisation and its reversal", "method": {"name": "r²SCAN+rVV10, with a search for a non-polar structure from which the Berry phase could be followed, at 0 K", "program": "The DFT code, with our own scripts for that search", "known_error": "The search can miss a real ferroelectric, as in our tests it did NaNO₂, which reverses by turning its groups."}, "notes": ["The values leave out spin–orbit coupling."], "caution": "The crystal's structure or ground state is in some doubt; see the notes after the results.", "values": {"spontaneous_polarisation_μC_per_cm2": null, "switching_barrier_upper_bound_meV_per_atom": null, "polar_well_depth_upper_bound_meV_per_atom": null, "ideal_switching_field_upper_bound_MV_per_cm": null}, "structure": {"cell": {"a": 3.203, "c": 25.244}, "sites": [["W", "1a", 0, 0, 0], ["Mo", "1a", 0, 0, 0.4912], ["Mo", "1b", "1/3", "2/3", 0.2458], ["Mo", "1b", "1/3", "2/3", 0.7452], ["Se", "1a", 0, 0, 0.6781], ["Se", "1a", 0, 0, 0.8123], ["S", "1a", 0, 0, 0.1846], ["S", "1a", 0, 0, 0.3071], ["S", "1b", "1/3", "2/3", 0.0615], ["S", "1b", "1/3", "2/3", 0.4299], ["S", "1b", "1/3", "2/3", 0.5524], ["S", "1b", "1/3", "2/3", 0.9385]], "relaxed_in": "r²SCAN+rVV10", "starting_structure": "a calculated one from the Alexandria database"}, "ground_state": {"method": "r²SCAN+rVV10", "program": "dft", "energy_above_hull_meV_per_atom": 10, "magnetic_order": "none"}, "notes_on_the_results": {"notes": ["No polarisation is given. It would be the change from a non-polar structure that lies halfway between the crystal and a copy with its whole polarisation reversed. No such structure was found in the crystal's own cell that the atoms could reach by moving directly, without colliding. A non-polar structure that leads to no such copy may still lie nearby. Each atom is taken straight to a nearby place of its kind in the reversed copy, so routes on which a group turns far, and most on which layers slide, aren't tried.", "The remaining notes are on the crystal's structure and ground state.", "At its size, the gap in r²SCAN+rVV10 is typically 20 to 40% too narrow, by our tests, and can be under half the real one."]}}